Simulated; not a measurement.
{"formula": "Sr5CaS6", "space_group": "C2/m", "property": "lattice thermal conductivity", "of": {"temperature_K": 600}, "method": {"name": "the phonons' Boltzmann equation with three-phonon, four-phonon and isotope scattering, and wave-like tunnelling between branches, on forces from r²SCAN+rVV10", "program": "The DFT code, phono3py 4.13 and FourPhonon 1.3, with our own scripts for the force constants", "known_error": "In our test of r²SCAN near 300 K on 44 crystals that are bonded in three dimensions, it lay typically 13% above single crystals' measured values and 50% above polycrystals', and one in ten was off by a factor of 2."}, "notes": ["Sr and Ca are ordered here on sites with like surroundings, over which a real sample may mix them at random. The conductivity is the ordered model's. Scattering by disorder is left out, so the disordered alloy's may be several times lower, above all where it mixes unlike masses.", "The conductivity is a mean over directions, for the perfect lattice as it is at 0 K, whether or not that survives to this temperature.", "The force constants were fitted to the forces in 118 randomly displaced supercells, with Born charges found by perturbation theory with r²SCAN.", "The strongest bonds set the cubic forces' share, which says little of a loosely held atom.", "The carriers' medians are weighted by the heat that each mode carries, and that of the free path needn't be the product of the other two. These medians follow whichever modes still carry the heat, so more scattering can raise them.", "Branches are counted from the lowest at each wavevector.", "The phonons' mesh has 810 wavevectors, and a listed mode's share of the heat is that of all its equivalent wavevectors together. The modes nearest Γ also stand for the longer waves that the mesh misses, so their shares, and those of the lowest frequencies, depend on the mesh.", "Tunnelling between branches is in the conductivity, and is left out of the shares of the heat and of the medians.", "This cell is nearly made up of copies of a smaller one, whose branches it folds together, so tunnelling's share isn't settled. In our test, on structures that a learned potential relaxed and with its forces, practically pure MgO, Si and AlN in cells of 16 to 64 atoms got 11 to 25% less conductivity than in their own cells, and up to 22% of it counted as tunnelling, against under 1%.", "An element's sites are numbered in the order in which the structure lists them.", "Wavevectors q are in the reciprocal axes of the conventional cell. After ≡ comes the shortest equivalent one.", "The remaining notes are on the crystal's structure and ground state.", "The gap in r²SCAN+rVV10 is typically 20 to 30% too narrow, by our tests."], "values": {"conductivity_W_per_m_K": 3.7, "conductivity_by_axis_W_per_m_K": {"a": 3.7, "b": 3.6, "c": 3.8}, "isotopically_pure_conductivity_W_per_m_K": 3.7, "conductivity_in_100_nm_grains_W_per_m_K": 2.4, "conductivity_by_axis_within_one_100_nm_grain_W_per_m_K": {"a": 2.5, "b": 2.4, "c": 2.5}, "frequency_below_which_heat_is_carried_in_100_nm_grains_cm-1": {"50%": 70, "90%": 141}, "percent_of_heat_by_the_lowest_three_branches_in_100_nm_grains": 69, "lattice_thermal_diffusivity_mm2_per_s": 2.4, "isochoric_heat_capacity_MJ_per_m3_K": 1.54, "heat_carriers": {"median_free_path_nm": 33, "median_speed_km_per_s": 2.8, "median_lifetime_ps": 11, "percent_of_heat_capacity_that_carries_half_the_heat": 0.94}, "frequency_below_which_heat_is_carried_cm-1": {"50%": 53, "90%": 121}, "percent_of_heat_by_frequency_cm-1": {"0 to 20": 10, "20 to 40": 26, "40 to 60": 20, "60 to 80": 16, "80 to 100": 11, "100 to 120": 5, "120 to 140": 3, "140 to 160": 2, "over 160": 4}, "percent_of_heat_by_branch": {"1": 41, "2": 18, "3": 21, "4": 2, "5": 2, "6": 2, "7 to 36": 14}, "modes_that_carry_the_most_heat": [{"branch": 1, "at": "q = (0, 1/5, 0)", "equivalent_wavevectors": 2, "frequency_cm-1": 15, "speed_km_per_s": 2.8, "lifetime_ps": 280, "percent_of_heat": 3.9}, {"branch": 3, "at": "q = (0, 0, 1/9)", "equivalent_wavevectors": 2, "frequency_cm-1": 28, "speed_km_per_s": 5.1, "lifetime_ps": 72, "percent_of_heat": 3.2}, {"branch": 3, "at": "q = (1/9, 0, 0)", "equivalent_wavevectors": 2, "frequency_cm-1": 28, "speed_km_per_s": 5.1, "lifetime_ps": 68, "percent_of_heat": 3.0}, {"branch": 1, "at": "q = (0, 1/5, 1/9)", "equivalent_wavevectors": 4, "frequency_cm-1": 21, "speed_km_per_s": 2.8, "lifetime_ps": 120, "percent_of_heat": 2.8}, {"branch": 1, "at": "q = (1/9, 0, −1/9)", "equivalent_wavevectors": 2, "frequency_cm-1": 17, "speed_km_per_s": 2.8, "lifetime_ps": 200, "percent_of_heat": 2.6}, {"branch": 2, "at": "q = (1/9, 0, −1/9)", "equivalent_wavevectors": 2, "frequency_cm-1": 17, "speed_km_per_s": 2.8, "lifetime_ps": 200, "percent_of_heat": 2.6}, {"branch": 1, "at": "q = (1/9, 1/5, 0)", "equivalent_wavevectors": 4, "frequency_cm-1": 21, "speed_km_per_s": 2.8, "lifetime_ps": 100, "percent_of_heat": 2.4}, {"branch": 1, "at": "q = (1/9, 1/5, 1/9)", "equivalent_wavevectors": 4, "frequency_cm-1": 29, "speed_km_per_s": 2.7, "lifetime_ps": 82, "percent_of_heat": 1.4}], "heat_capacity_weighted_anharmonic_linewidth_percent_of_frequency": 3.0, "that_linewidth_without_four_phonon_scattering_percent": 1.5, "cubic_forces_at_classical_thermal_displacements_percent_of_harmonic": 24, "four_phonon_percent_of_heat_carrying_phonons_scattering": 11, "tunnelling_percent_of_conductivity": null}, "structure": {"cell": {"a": 7.303, "b": 12.649, "c": 7.301, "beta": 109.48}, "sites": [["Sr", "2a", 0, 0, 0], ["Sr", "4g", 0, 0.3329, 0], ["Sr", "4h", 0, 0.1665, 0.5], ["Ca", "2d", 0, 0.5, 0.5], ["S", "4i", 0.2562, 0, 0.7451], ["S", "8j", 0.2448, 0.3371, 0.7457]], "relaxed_in": "r²SCAN+rVV10", "starting_structure": "a calculated one from the Alexandria database"}, "ground_state": {"method": "r²SCAN+rVV10", "program": "dft", "energy_above_hull_meV_per_atom": 10, "magnetic_order": "none"}, "notes_on_the_results": {"notes": ["The conductivity would be 13% higher without four-phonon scattering, and unchanged in the relaxation-time approximation.", "Our own correction for the longest sound waves, which phono3py's mesh samples poorly, gives 11% of the conductivity.", "The grains' walls are taken to scatter every phonon. The conductivity in grains includes 0.28 W/(m K) of tunnelling, which was calculated again with the walls' scattering added to the modes' widths. The values by axis within one grain include tunnelling.", "Tunnelling isn't calculated again for the mean values without four-phonon scattering and with one isotope of each element, but is held at 0.28 W/(m K).", "By the fitted force constants, the lowest optical mode at Γ is 108 cm⁻¹, with 95% of its kinetic energy on Sr (76% on Sr2 and 19% on Sr3); and the lowest mode of the waves that double the cell, at the zone-boundary point q = (1, 0, 0) ≡ (0, 1, 0), is 69 cm⁻¹, with 79% of its kinetic energy on Sr (41% on Sr3 and 39% on Sr2) and 21% on S (21% on S2). A mode can be low because its atoms are heavy, so these shares needn't show which atom is held most loosely.", "A separate calculation of its harmonic spectrum, by frozen waves, found no imaginary mode at its own wavevectors."]}, "run_times": {"this_property": ["Drawing of randomly displaced supercells: 2 s on 4 vCPUs (AMD EPYC).", "r²SCAN+rVV10 single point, 122 runs: from 6 s (36 atoms, 6 k-points) to 28 s (60 atoms, 16 k-points) on 16 vCPUs, summing to 25 min.", "r²SCAN DFPT permittivity and Born charges with their ground state (12 atoms, 36 k-points, further k-points of its own for the field's response): 20 s on 16 vCPUs (AMD EPYC).", "phono3py and FourPhonon, phonon Boltzmann transport with three-phonon scattering and randomly sampled four-phonon processes, after a fit of force constants to given forces (12 atoms, 810 three-phonon q-points): 7.7 min on 16 vCPUs (AMD EPYC).", "Together these used 8.9 vCPU-hours."]}}